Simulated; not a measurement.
{"material": "5 layers of WS₂, stacked as AbA CaC AbA BcB CaC", "series": ["5 layers of WS₂: the stacking changes"], "method": "Plane-wave PAW DFT in VASP, with static nuclei and a dipole correction, for a free-standing stack. It's relaxed in r²SCAN+rVV10 at 380 eV and 12×12 k-points, and again in each of rev-vdW-DF2, optB86b-vdW and LDA, on that method's own lattice. The lattice is the lone layer's. HSE06-D3(BJ) gives single points on the r²SCAN+rVV10 structures, at 350 eV and 6×6 k-points. Levels are generalised Kohn–Sham ones, on the mesh and the lines of symmetry, or for HSE06 on its mesh and at the main method's edges and valleys. Spin–orbit coupling is left out unless it's named, and starts with spin were tried in r²SCAN+rVV10. Each layer's type of structure is assumed, and it may never have been made in that form. The stacking is chosen, and keeps its threefold symmetry. It needn't be the lowest. The FFT grids are set by hand, so that compared runs share them, and VASP warns wherever one is under its accurate size.", "definitions": "A stacking's letters are its planes' sites from the bottom, with capitals for the anions and a space between layers. Two layers are parallel if the sites run the same way from the first plane of each to its second. The binding energy is against the layers alone on the same lattice, per area of one interface, and a spacing is between the facing planes of atoms. The potential's step is the electrostatic potential in the vacuum above less that below, and so is positive where the dipole points up. An electron's vacuum level is that much higher below than above. The polarisation is the dipole per area, which is ε₀ times the step. The moved electrons are those that cross the middle of a gap as the layers are put together.", "known_errors": ["Against measurements, r²SCAN+rVV10's mean absolute error, as a share of their mean, is 16% for the steps of BN's and four dichalcogenides' parallel stacks of 2 to 6 layers (chiefly Wang et al., arXiv:2108.07659, and Cao et al., arXiv:2407.20303; 14 values, mostly too low; 18% in changes between like cases, with 13 of 16 the right way; mark met); 0.3% for hexagonal layers' lattice constants, against their bulk crystals' (11 values, mostly too high; 2.2% in changes between like cases, with 53 of 53 the right way; mark met); 1.6% for the distances between layers' middles, against their bulk crystals' (13 values, mostly too high; 3.4% in changes between like cases, with 67 of 67 the right way; mark met). The marks are our own, and were set beforehand.", "r²SCAN+rVV10's steps are 10% off measured ones in bilayers and 20% in thicker stacks, for BN and dichalcogenides. It puts MoS₂'s above those of WS₂, MoSe₂ and WSe₂, where the one study of all four puts it lowest.", "The LDA has no long-range dispersion. Its binding energies in an early sample of bilayers differ from r²SCAN+rVV10's by 34% (144 cases, mostly below, and 50% at worst).", "Band edges and gaps weren't checked against measurements. These methods' gaps, HSE06's included, are usually under a free layer's quasiparticle gap."], "layers": [{"layer": "WS₂", "structure": "trigonal prismatic (H)", "r²SCAN+rVV10": {"own_lattice_constant_A": 3.173, "strain_percent": 0.0, "size_of_its_own_step_V": 0.0}}], "each_layer_against_the_one_below": ["parallel", "parallel", "parallel", "parallel"], "lattice_constant_A": {"r²SCAN+rVV10": 3.173, "rev-vdW-DF2": 3.17, "optB86b-vdW": 3.168, "LDA": 3.131}, "binding_energy_meV_per_A2": {"r²SCAN+rVV10": 22.31, "LDA": 12.09}, "spacings_from_the_bottom_A": {"r²SCAN+rVV10": [3.131, 3.12, 3.119, 3.129], "rev-vdW-DF2": [3.051, 3.05, 3.05, 3.051], "optB86b-vdW": [3.068, 3.066, 3.065, 3.067], "LDA": [2.939, 2.944, 2.943, 2.937]}, "potential's_step_mV": {"r²SCAN+rVV10": -110.4, "rev-vdW-DF2": -122.3, "optB86b-vdW": -115.3, "LDA": -157.0, "HSE06-D3(BJ)": -99.2}, "methods_agree_on_its_sign": "yes", "polarisation_pC_per_m": {"r²SCAN+rVV10": -0.978, "rev-vdW-DF2": -1.083, "optB86b-vdW": -1.021, "LDA": -1.39, "HSE06-D3(BJ)": -0.878}, "rise_of_the_mean_potential_at_the_atoms_from_each_layer_to_the_next_mV": {"r²SCAN+rVV10": [60.5, -54.5, -55.4, -60.9], "rev-vdW-DF2": [68.5, -60.6, -61.2, -68.9], "rev-vdW-DF2 with spin–orbit coupling": [68.0, -60.1, -60.8, -68.5], "optB86b-vdW": [63.9, -57.1, -57.7, -64.3], "LDA": [90.4, -78.0, -78.4, -91.0], "HSE06": [54.2, -48.9, -49.7, -54.6]}, "electrons_moved_up_across_each_gap_1e12_per_cm2": {"r²SCAN+rVV10": [-1.73, 1.71, 1.69, 1.71]}, "gap_eV": {"r²SCAN+rVV10": 1.234, "rev-vdW-DF2": 1.054, "rev-vdW-DF2 with spin–orbit coupling": 0.923, "optB86b-vdW": 1.087, "LDA": 0.92, "HSE06": 1.652}, "valence_and_conduction_edges_against_the_vacuum_above_eV": {"r²SCAN+rVV10": [-5.408, -4.174], "rev-vdW-DF2": [-5.453, -4.399], "rev-vdW-DF2 with spin–orbit coupling": [-5.447, -4.524], "optB86b-vdW": [-5.418, -4.33], "LDA": [-5.396, -4.476], "HSE06": [-5.602, -3.949]}, "their_places": {"r²SCAN+rVV10": ["Γ, with 2%, 11%, 31%, 41% and 15% on the layers from the bottom", "0.53 of the way from Γ to K, with 14%, 42%, 30%, 11% and 2% on the layers from the bottom"], "rev-vdW-DF2 with spin–orbit coupling": ["Γ, with 1%, 9%, 29%, 44% and 16% on the layers from the bottom", "0.53 of the way from Γ to K, with 15%, 45%, 29%, 10% and 2% on the layers from the bottom"], "HSE06": ["Γ, with 2%, 13%, 32%, 39% and 13% on the layers from the bottom", "K, with 0%, 100%, 0%, 0% and 0% on the layers from the bottom"]}, "r²SCAN+rVV10_structure": {"cell_A": [[2.7482, -1.5867, 0.0], [2.7482, 1.5867, 0.0], [0.0, 0.0, 43.0]], "fractional_positions": {"S": "0.0000 0.0000 0.1727; 0.0000 0.0000 0.2455; 0.6667 0.6667 0.3183; 0.6667 0.6667 0.3911; 0.0000 0.0000 0.4636; 0.0000 0.0000 0.5364; 0.3333 0.3333 0.6090; 0.3333 0.3333 0.6817; 0.6667 0.6667 0.7545; 0.6667 0.6667 0.8273", "W": "0.3333 0.3333 0.2091; 0.0000 0.0000 0.3547; 0.3333 0.3333 0.5000; 0.6667 0.6667 0.6453; 0.0000 0.0000 0.7909"}}, "run_times": ["r²SCAN+rVV10 relaxation in VASP, 3 runs (3 atoms): 62 to 98 s each on 8 vCPUs (AMD EPYC).", "r²SCAN+rVV10 relaxation in VASP (15 atoms): 616 s on 16 vCPUs (AMD EPYC).", "r²SCAN+rVV10 single point and bands in VASP (15 atoms): 319 s on 32 vCPUs (AMD EPYC).", "rev-vdW-DF2 relaxation in VASP, 3 runs (3 to 15 atoms): 80 to 396 s each on 8 vCPUs (AMD EPYC).", "rev-vdW-DF2 single point and bands in VASP (15 atoms): 268 s on 16 vCPUs (Intel Xeon).", "rev-vdW-DF2 single point and bands with spin–orbit coupling in VASP (15 atoms): 932 s on 32 vCPUs (AMD EPYC).", "optB86b-vdW relaxation in VASP, 3 runs (3 to 15 atoms): 68 to 569 s each on 8 vCPUs (AMD EPYC).", "optB86b-vdW single point and bands in VASP (15 atoms): 211 s on 16 vCPUs (Intel Xeon).", "LDA relaxation in VASP, 3 runs (3 to 15 atoms): 35 to 466 s each on 8 vCPUs (AMD EPYC, Intel Xeon).", "LDA single point and bands in VASP (15 atoms): 168 s on 16 vCPUs (AMD EPYC).", "r²SCAN+rVV10 single points with spin in VASP (15 atoms): 1,475 s on 16 vCPUs (AMD EPYC).", "r²SCAN+rVV10 single points of the layers, together and alone, in VASP (15 atoms): 681 s on 16 vCPUs (AMD EPYC).", "HSE06-D3(BJ) single point in VASP (15 atoms): 1,522 s on 32 vCPUs (AMD EPYC)."]}